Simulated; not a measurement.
{"formula": "In2SiF6", "space_group": "Fmmm", "property": "shifts of the vibrations at Γ with pressure", "method": {"name": "harmonic modes at Γ, from force constants by displacements in r²SCAN+rVV10, in cells with 2% less and more volume, with the shape and atoms relaxed", "program": "The DFT code, with our own scripts for the modes and their slopes", "known_error": "In our tests on 14 insulators without moments, half of 62 measured slopes, all under 10 cm⁻¹ per GPa, were met within 0.4, and nine in ten within 1.1."}, "notes": ["A Grüneisen parameter is −d ln ν/d ln V, and a slope is that times the frequency over the bulk modulus, both at zero pressure and 0 K.", "Under 50 cm⁻¹ neither a Grüneisen parameter nor a slope counts as a value, since a small error in the forces can change them much.", "In our tests, two codes' Grüneisen parameters differed by up to 0.15 for lines above 170 cm⁻¹, and mostly by up to 0.4 for those from 90 to 150, and none under 90 was compared. For a line near 90 cm⁻¹ that pressure softens fast, they were −5.9 and −4.4.", "Polar modes are taken at their transverse frequencies.", "The remaining notes are on the crystal's structure and ground state.", "The gap of a halide in r²SCAN+rVV10 is typically 25 to 35% too narrow, by our tests."], "caution": "Some of these results are doubtful; see the notes after them.", "values": {"highest_mode_slope_cm-1_per_GPa": -5.3, "highest_mode_gruneisen_parameter": -0.13, "least_gruneisen_parameter_of_modes_from_50_cm-1": -0.4, "modes": [{"frequency_cm-1": 23, "symmetry": "B1g", "allowed_in": "Raman", "gruneisen_parameter": null, "slope_cm-1_per_GPa": null, "kinetic_energy_and_motion": "F 100%; turns SiF₆ groups"}, {"frequency_cm-1": 40, "symmetry": "B2g", "allowed_in": "Raman", "gruneisen_parameter": null, "slope_cm-1_per_GPa": null, "kinetic_energy_and_motion": "In 95%"}, {"frequency_cm-1": 54, "symmetry": "B3g", "allowed_in": "Raman", "gruneisen_parameter": 2.7, "slope_cm-1_per_GPa": 7.9, "kinetic_energy_and_motion": "In 99%"}, {"frequency_cm-1": 68, "symmetry": "B3u", "allowed_in": "infrared", "gruneisen_parameter": -0.1, "slope_cm-1_per_GPa": -0.4, "kinetic_energy_and_motion": "F 56%, In 38%; shifts SiF₆ groups"}, {"frequency_cm-1": 80, "symmetry": "B2u", "allowed_in": "infrared", "gruneisen_parameter": 1.6, "slope_cm-1_per_GPa": 7.3, "kinetic_energy_and_motion": "F 54%, In 38%; shifts SiF₆ groups"}, {"frequency_cm-1": 97, "symmetry": "B3g", "allowed_in": "Raman", "gruneisen_parameter": 2.1, "slope_cm-1_per_GPa": 11.4, "kinetic_energy_and_motion": "F 99%; turns SiF₆ groups"}, {"frequency_cm-1": 103, "symmetry": "B1u", "allowed_in": "infrared", "gruneisen_parameter": -0.4, "slope_cm-1_per_GPa": -2.3, "kinetic_energy_and_motion": "F 52%, In 38%; shifts SiF₆ groups"}, {"frequency_cm-1": 116, "symmetry": "B2g", "allowed_in": "Raman", "gruneisen_parameter": 0.1, "slope_cm-1_per_GPa": 0.3, "kinetic_energy_and_motion": "F 95%; turns SiF₆ groups"}, {"frequency_cm-1": 121, "symmetry": "Ag", "allowed_in": "Raman", "gruneisen_parameter": 0.0, "slope_cm-1_per_GPa": 0.1, "kinetic_energy_and_motion": "In 100%"}, {"frequency_cm-1": 242, "symmetry": "Au", "allowed_in": "neither Raman nor infrared", "gruneisen_parameter": 0.23, "slope_cm-1_per_GPa": 3.0, "kinetic_energy_and_motion": "F 100%; bends SiF₆ groups"}, {"frequency_cm-1": 271, "symmetry": "B2u", "allowed_in": "infrared", "gruneisen_parameter": 0.27, "slope_cm-1_per_GPa": 4.0, "kinetic_energy_and_motion": "F 100%; bends SiF₆ groups"}, {"frequency_cm-1": 293, "symmetry": "B1u", "allowed_in": "infrared", "gruneisen_parameter": 0.25, "slope_cm-1_per_GPa": 4.0, "kinetic_energy_and_motion": "F 99%; bends SiF₆ groups"}, {"frequency_cm-1": 379, "symmetry": "B1g", "allowed_in": "Raman", "gruneisen_parameter": 0.19, "slope_cm-1_per_GPa": 4.0, "kinetic_energy_and_motion": "F 100%; bends SiF₆ groups"}, {"frequency_cm-1": 387, "symmetry": "B2g", "allowed_in": "Raman", "gruneisen_parameter": 0.16, "slope_cm-1_per_GPa": 3.3, "kinetic_energy_and_motion": "F 100%; bends SiF₆ groups"}, {"frequency_cm-1": 394, "symmetry": "Ag", "allowed_in": "Raman", "gruneisen_parameter": 0.0, "slope_cm-1_per_GPa": 0.0, "kinetic_energy_and_motion": "F 100%; bends SiF₆ groups"}, {"frequency_cm-1": 441, "symmetry": "B2u", "allowed_in": "infrared", "gruneisen_parameter": 0.07, "slope_cm-1_per_GPa": 1.6, "kinetic_energy_and_motion": "F 76%, Si 24%; bends SiF₆ groups"}, {"frequency_cm-1": 455, "symmetry": "B3g", "allowed_in": "Raman", "gruneisen_parameter": 0.01, "slope_cm-1_per_GPa": 0.1, "kinetic_energy_and_motion": "F 100%; stretches Si–F antisymmetrically"}, {"frequency_cm-1": 457, "symmetry": "B3u", "allowed_in": "infrared", "gruneisen_parameter": -0.01, "slope_cm-1_per_GPa": -0.2, "kinetic_energy_and_motion": "F 75%, Si 25%; bends SiF₆ groups"}, {"frequency_cm-1": 476, "symmetry": "Ag", "allowed_in": "Raman", "gruneisen_parameter": 0.61, "slope_cm-1_per_GPa": 15.9, "kinetic_energy_and_motion": "F 100%; stretches Si–F antisymmetrically"}, {"frequency_cm-1": 486, "symmetry": "B1u", "allowed_in": "infrared", "gruneisen_parameter": 0.07, "slope_cm-1_per_GPa": 1.8, "kinetic_energy_and_motion": "F 80%, Si 20%; bends SiF₆ groups"}, {"frequency_cm-1": 644, "symmetry": "B3u", "allowed_in": "infrared", "gruneisen_parameter": 0.64, "slope_cm-1_per_GPa": 22.6, "kinetic_energy_and_motion": "Si 61%, F 39%; stretches Si–F antisymmetrically"}, {"frequency_cm-1": 666, "symmetry": "Ag", "allowed_in": "Raman", "gruneisen_parameter": 0.18, "slope_cm-1_per_GPa": 6.7, "kinetic_energy_and_motion": "F 100%; stretches Si–F symmetrically"}, {"frequency_cm-1": 704, "symmetry": "B2u", "allowed_in": "infrared", "gruneisen_parameter": -0.04, "slope_cm-1_per_GPa": -1.4, "kinetic_energy_and_motion": "Si 60%, F 40%; stretches Si–F antisymmetrically"}, {"frequency_cm-1": 740, "symmetry": "B1u", "allowed_in": "infrared", "gruneisen_parameter": -0.13, "slope_cm-1_per_GPa": -5.3, "kinetic_energy_and_motion": "Si 62%, F 38%; stretches Si–F antisymmetrically"}], "bulk_modulus_GPa": 18, "percent_change_of_axes_for_1_percent_of_volume": {"a": 0.24, "b": 0.16, "c": 0.6}}, "structure": {"cell": {"a": 6.041, "b": 7.084, "c": 13.273}, "sites": [["In", "8i", 0, 0, 0.3417], ["Si", "4a", 0, 0, 0], ["F", "8g", 0.2837, 0, 0], ["F", "16m", 0, 0.1666, 0.0906]], "relaxed_in": "r²SCAN+rVV10", "starting_structure": "a guess, made by putting other elements into another crystal's structure, and relaxing or resizing it with learned potentials"}, "ground_state": {"method": "r²SCAN+rVV10", "program": "dft", "energy_above_hull_meV_per_atom": 0, "magnetic_order": "none"}, "notes_on_the_results": {"notes": ["In its harmonic spectrum, by frozen waves, a mode at Γ or on the zone's boundary is too soft, beside the calculation's noise, to be sure of its frequency or that it's real.", "The remaining notes are on the crystal's structure and ground state.", "The crystal's relaxation began in space group C2/m with 9 atoms in the primitive cell, and ended within 0.03 Å of the higher symmetry of space group Fmmm."]}, "run_times": {"this_property": ["r²SCAN+rVV10 relaxation in a fixed cell, 9 runs (9 atoms, 300 k-points): from 10 s (1 step) to 18 s (5 steps) on 16 vCPUs (AMD EPYC), summing to 2.0 min.", "r²SCAN+rVV10 finite-difference Γ-point phonons with their ground state, 3 runs (9 atoms, 72 k-points): 27 to 34 s each on 16 vCPUs (Intel Xeon), summing to 93 s.", "Together these used 58 vCPU-minutes."]}}